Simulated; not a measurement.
{"series": "The ions of Hf(PH3)X4, in the gas", "what_changes": "the ligand X", "about": "These values are gathered from the members' own records, and the series may have further members that aren't given here. A pair of members is compared in the methods that have both. The methods disagree on it if two put it in opposite orders, each by more than any stated margin, and it's otherwise too close to tell if one is within that margin. Signs are counted likewise. A percentage is null where the mean size is within the margin. Agreement between methods doesn't show that they're right.", "quantities": [{"quantity": "the vertical ionisation energy, in eV", "methods_and_checks": ["Single points in PySCF, in a triple-zeta basis with diffuse functions (quadruple zeta for CCSD(T)), on ωB97X-D3(BJ) structures, with a shared spin–orbit shift and, unless the value is vertical, zero-point energy. A member may never have been made. The check that follows covers only the members that are marked as within it. On 24 measured vertical ionisation energies of transition metals' compounds (d⁰ and d¹⁰ halides and oxides, metallocenes and two carbonyls), ωB97M-V is off by a mean of 0.22 eV (2.3%), which passes the limit of 5% that was set beforehand, as do its trends."], "members": [{"member": "HfF4(PH3) (X = F)", "ωB97M-V": 11.7, "PBE0-D3(BJ)": 11.45, "r²SCAN-D4": 11.17, "B2GP-PLYP-D3(BJ)": 11.66, "CCSD(T)": 11.81}, {"member": "HfCl4(PH3) (X = Cl)", "ωB97M-V": 10.55, "PBE0-D3(BJ)": 10.17, "r²SCAN-D4": 9.92, "B2GP-PLYP-D3(BJ)": 10.44, "CCSD(T)": 10.66}, {"member": "Hf(OMe)4(PH3) (X = OMe, methoxo)", "ωB97M-V": 9.3, "PBE0-D3(BJ)": 8.69, "r²SCAN-D4": 8.24, "B2GP-PLYP-D3(BJ)": 9.08}], "agreement": {"margin": 0.05, "all methods": {"on_each_member's_sign": {"agree": 3, "disagree": 0}, "on_each_pair's_order": {"agree": 3, "disagree": 0}}, "PBE0-D3(BJ) against ωB97M-V": {"on_each_member's_sign": {"agree": 3, "disagree": 0}, "on_each_pair's_order": {"agree": 3, "disagree": 0}, "mean_difference": -0.413, "mean_absolute_difference_as_percent_of_the_mean_size": 3.9, "mean_absolute_difference_in_changes_between_members_as_percent_of_their_mean_size": 15.0}, "r²SCAN-D4 against ωB97M-V": {"on_each_member's_sign": {"agree": 3, "disagree": 0}, "on_each_pair's_order": {"agree": 3, "disagree": 0}, "mean_difference": -0.74, "mean_absolute_difference_as_percent_of_the_mean_size": 7.0, "mean_absolute_difference_in_changes_between_members_as_percent_of_their_mean_size": 22.1}, "B2GP-PLYP-D3(BJ) against ωB97M-V": {"on_each_member's_sign": {"agree": 3, "disagree": 0}, "on_each_pair's_order": {"agree": 3, "disagree": 0}, "mean_difference": -0.123, "mean_absolute_difference_as_percent_of_the_mean_size": 1.2, "mean_absolute_difference_in_changes_between_members_as_percent_of_their_mean_size": 7.5}, "CCSD(T) against ωB97M-V": {"on_each_member's_sign": {"agree": 2, "disagree": 0}, "on_each_pair's_order": {"agree": 1, "disagree": 0}, "mean_difference": 0.11, "mean_absolute_difference_as_percent_of_the_mean_size": 1.0, "mean_absolute_difference_in_changes_between_members_as_percent_of_their_mean_size": 0.0}}}, {"quantity": "the adiabatic ionisation energy, in eV", "methods_and_checks": ["Single points in PySCF, in a triple-zeta basis with diffuse functions (quadruple zeta for CCSD(T)), on ωB97X-D3(BJ) structures, with a shared spin–orbit shift and, unless the value is vertical, zero-point energy. A member may never have been made. Each ion has the lowest form that any start reached. Other isomers weren't searched for, and may lie lower. The check that follows covers only the members that are marked as within it. On 23 measured adiabatic ionisation energies of transition metals' compounds (small oxides, carbonyls, Cp compounds and three monofluorides), ωB97M-V is off by a mean of 0.22 eV (2.9%), which passes the limit of 5% that was set beforehand, as do its trends."], "members": [{"member": "HfF4(PH3) (X = F)", "note": "HfF4(PH3)⁺ has 1 stretched or broken Hf–P bond (4.30 Å). Without the long bond, its pieces are HfF4 (Hirshfeld charge +0.20) and PH3 (Hirshfeld charge +0.80). So this value isn't comparable with an intact ion's.", "ωB97M-V": 9.79, "PBE0-D3(BJ)": 9.67, "r²SCAN-D4": 9.62, "B2GP-PLYP-D3(BJ)": 9.76, "CCSD(T)": 9.81}, {"member": "HfCl4(PH3) (X = Cl)", "note": "HfCl4(PH3)⁺ has 1 stretched or broken Hf–P bond (3.90 Å). Without the long bond, its pieces are HfCl4 (Hirshfeld charge +0.36) and PH3 (Hirshfeld charge +0.64). They share the spin, and are closest at Cl and P (2.69 Å). DFT tends to favour such a sharing of the charge falsely. So this value isn't comparable with an intact ion's.", "ωB97M-V": 9.6, "PBE0-D3(BJ)": 9.45, "r²SCAN-D4": 9.37, "B2GP-PLYP-D3(BJ)": 9.6, "CCSD(T)": 9.68}, {"member": "Hf(OMe)4(PH3) (X = OMe, methoxo)", "note": "Hf(OMe)4(PH3)⁺ has 1 stretched or broken P–H bond (2.84 Å) and 1 new O–H contact at a bonding distance (0.97 Å). So this value isn't comparable with an intact ion's.", "ωB97M-V": 7.64, "PBE0-D3(BJ)": 7.5, "r²SCAN-D4": 7.49, "B2GP-PLYP-D3(BJ)": 7.54}], "agreement": {"margin": 0.05, "all methods": {"on_each_member's_sign": {"agree": 3, "disagree": 0}, "on_each_pair's_order": {"agree": 3, "disagree": 0}}, "PBE0-D3(BJ) against ωB97M-V": {"on_each_member's_sign": {"agree": 3, "disagree": 0}, "on_each_pair's_order": {"agree": 3, "disagree": 0}, "mean_difference": -0.137, "mean_absolute_difference_as_percent_of_the_mean_size": 1.5, "mean_absolute_difference_in_changes_between_members_as_percent_of_their_mean_size": 1.4}, "r²SCAN-D4 against ωB97M-V": {"on_each_member's_sign": {"agree": 3, "disagree": 0}, "on_each_pair's_order": {"agree": 3, "disagree": 0}, "mean_difference": -0.183, "mean_absolute_difference_as_percent_of_the_mean_size": 2.0, "mean_absolute_difference_in_changes_between_members_as_percent_of_their_mean_size": 3.7}, "B2GP-PLYP-D3(BJ) against ωB97M-V": {"on_each_member's_sign": {"agree": 3, "disagree": 0}, "on_each_pair's_order": {"agree": 3, "disagree": 0}, "mean_difference": -0.0433, "mean_absolute_difference_as_percent_of_the_mean_size": 0.5, "mean_absolute_difference_in_changes_between_members_as_percent_of_their_mean_size": 4.7}, "CCSD(T) against ωB97M-V": {"on_each_member's_sign": {"agree": 2, "disagree": 0}, "on_each_pair's_order": {"agree": 1, "disagree": 0}, "mean_difference": 0.05, "mean_absolute_difference_as_percent_of_the_mean_size": 0.5, "mean_absolute_difference_in_changes_between_members_as_percent_of_their_mean_size": 31.6}}}, {"quantity": "the adiabatic electron affinity, in eV", "methods_and_checks": ["Single points in PySCF, in a triple-zeta basis with diffuse functions (quadruple zeta for CCSD(T)), on ωB97X-D3(BJ) structures, with a shared spin–orbit shift and, unless the value is vertical, zero-point energy. A member may never have been made. Each ion has the lowest form that any start reached. Other isomers weren't searched for, and may lie lower. The check that follows covers only the members that are marked as within it. On 36 measured adiabatic electron affinities of transition metals' compounds (mostly oxides and carbonyls, with only two halides), ωB97M-V is off by a mean of 0.20 eV (9.8%), which passes the limit of 12% that was set beforehand, as do its trends."], "members": [{"member": "HfF4(PH3) (X = F)", "ωB97M-V": 0.15, "PBE0-D3(BJ)": 0.34, "r²SCAN-D4": 0.4, "B2GP-PLYP-D3(BJ)": 0.17, "CCSD(T)": 0.18}, {"member": "HfCl4(PH3) (X = Cl)", "ωB97M-V": 1.08, "PBE0-D3(BJ)": 1.09, "r²SCAN-D4": 1.11, "B2GP-PLYP-D3(BJ)": 0.98, "CCSD(T)": 1.04}, {"member": "Hf(OMe)4(PH3) (X = OMe, methoxo)", "note": "In ωB97M-V the anion lies above the neutral and a free electron, so it's at best metastable.", "ωB97M-V": -0.53, "PBE0-D3(BJ)": -0.32, "r²SCAN-D4": -0.19, "B2GP-PLYP-D3(BJ)": -0.54}], "agreement": {"margin": 0.05, "all methods": {"on_each_member's_sign": {"agree": 3, "disagree": 0}, "on_each_pair's_order": {"agree": 3, "disagree": 0}}, "PBE0-D3(BJ) against ωB97M-V": {"on_each_member's_sign": {"agree": 3, "disagree": 0}, "on_each_pair's_order": {"agree": 3, "disagree": 0}, "mean_difference": 0.137, "mean_absolute_difference_as_percent_of_the_mean_size": 23.3, "mean_absolute_difference_in_changes_between_members_as_percent_of_their_mean_size": 12.4}, "r²SCAN-D4 against ωB97M-V": {"on_each_member's_sign": {"agree": 3, "disagree": 0}, "on_each_pair's_order": {"agree": 3, "disagree": 0}, "mean_difference": 0.207, "mean_absolute_difference_as_percent_of_the_mean_size": 35.2, "mean_absolute_difference_in_changes_between_members_as_percent_of_their_mean_size": 19.3}, "B2GP-PLYP-D3(BJ) against ωB97M-V": {"on_each_member's_sign": {"agree": 3, "disagree": 0}, "on_each_pair's_order": {"agree": 3, "disagree": 0}, "mean_difference": -0.03, "mean_absolute_difference_as_percent_of_the_mean_size": 7.4, "mean_absolute_difference_in_changes_between_members_as_percent_of_their_mean_size": 7.5}, "CCSD(T) against ωB97M-V": {"on_each_member's_sign": {"agree": 2, "disagree": 0}, "on_each_pair's_order": {"agree": 1, "disagree": 0}, "mean_difference": -0.005, "mean_absolute_difference_as_percent_of_the_mean_size": 5.7, "mean_absolute_difference_in_changes_between_members_as_percent_of_their_mean_size": 7.5}}}, {"quantity": "the peak of the total cross section for ionisation by electrons, in Å²", "methods_and_checks": ["The binary-encounter-Bethe (BEB) model, on PySCF's Hartree–Fock orbitals with its threshold moved to DFT's ionisation energy, or on G₀W₀'s levels from ωB97X-D3(BJ). Both have core potentials beyond Ne. On 1 measured peak cross section of a transition metal's compound, BEB on Hartree–Fock's levels is off by 0.30 Å² (2.0%), but that is too few to judge."], "members": [{"member": "HfF4(PH3) (X = F)", "BEB on Hartree–Fock's levels": 10.7, "BEB on G₀W₀'s levels": 12.6}, {"member": "HfCl4(PH3) (X = Cl)", "BEB on Hartree–Fock's levels": 19.8, "BEB on G₀W₀'s levels": 22.6}, {"member": "Hf(OMe)4(PH3) (X = OMe, methoxo)", "BEB on Hartree–Fock's levels": 25.5, "BEB on G₀W₀'s levels": 29.7}], "agreement": {"BEB on G₀W₀'s levels against BEB on Hartree–Fock's levels": {"on_each_member's_sign": {"agree": 3, "disagree": 0}, "on_each_pair's_order": {"agree": 3, "disagree": 0}, "mean_difference": 2.97, "mean_absolute_difference_as_percent_of_the_mean_size": 15.9, "mean_absolute_difference_in_changes_between_members_as_percent_of_their_mean_size": 15.5}}}, {"quantity": "the mean static electronic polarisability, in Å³", "methods_and_checks": ["ωB97M-V without its VV10 term, in PySCF, with all electrons in x2c-TZVPPall and diffuse functions. The polarisability is the electronic part alone, from the dipole in small static fields. The check that follows covers only the members that are marked as within it. On 16 measured polarisabilities (of hydrides, halides, three metallocenes and OsO4), ωB97M-V is off by a mean of 0.31 Å³ (3.6%), which passes the limit of 6% that was set beforehand, as do its trends."], "members": [{"member": "HfF4(PH3) (X = F)", "ωB97M-V": 9.4}, {"member": "HfCl4(PH3) (X = Cl)", "ωB97M-V": 18.5}, {"member": "Hf(OMe)4(PH3) (X = OMe, methoxo)", "ωB97M-V": 20.9}]}]}